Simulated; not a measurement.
{"formula": "MnMoSe4", "space_group": "Cm", "property": "altermagnetism and spin splitting", "method": {"name": "r²SCAN+rVV10", "program": "dft", "known_error": "Its classing of a given order agreed with a second analysis for all 137 antiferromagnets in our tests, so it is as sure as the calculated order and structure."}, "notes": ["In the calculated order, spins are opposed in all of the Mn–Mo pairs at 3.14 Å and in none of the Mn–Mn pairs at 3.40 Å. The real crystal's pattern can be another.", "The remaining notes are on the crystal's structure and ground state.", "r²SCAN+rVV10 can choose the wrong magnetic order, or give one to a crystal that really has none."], "caution": "The crystal's structure or ground state is in some doubt; see the notes after the results.", "structure": {"cell": {"a": 13.522, "b": 3.405, "c": 6.005, "beta": 114.5}, "sites": [["Mn", "2a", 0, 0, 0], ["Mo", "2a", 0.495, 0, 0.5567], ["Se", "2a", 0.111, 0, 0.452], ["Se", "2a", 0.3868, 0, 0.0783], ["Se", "2a", 0.631, 0, 0.9896], ["Se", "2a", 0.8607, 0, 0.5756]], "relaxed_in": "r²SCAN+rVV10", "starting_structure": "a calculated one from the Alexandria database"}, "values": {"is_altermagnet": false, "largest_spin_moment_within_a_sphere_μB": 2.92}, "ground_state": {"method": "r²SCAN+rVV10", "program": "dft", "energy_above_hull_meV_per_atom": 158, "magnetic_order": "antiferromagnetic"}, "notes_on_the_results": {"notes": ["It isn't an altermagnet, since a translation takes one spin's atoms to the other's, which makes the two spins' bands the same at every k-point. None of the orders that were searched is one.", "The remaining notes are on the crystal's structure and ground state.", "The crystal's relaxation moved far from the starting structure.", "Calculated moments can open a gap as narrow as this crystal's in one that is really a metal, as r²SCAN's do in TaSe₂, though a real gap may also be wider."]}}